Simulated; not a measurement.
{"formula": "BaLuCuFeO5", "space_group": "P4mm", "property": "electronic permittivity and Born charges", "method": {"name": "HSE06 perturbation theory, with the ions held, on the structure from r²SCAN+U (U = 2.5 eV on Fe), in its magnetic order", "program": "dft", "known_error": "In our tests of HSE06 on 15 magnetic insulators, beside four in which it gave no value or didn't finish, the electronic permittivity was typically 6% from the measured one, and no crystal's mean error was much over 10%, except in two compounds of Eu, whose values were 20 and 51% too high."}, "notes": ["The indices and the reflectance, at normal incidence, hold well below the gap and above the vibrations, and the polarisability is by Clausius and Mossotti's relation. A single permittivity is a mean over directions, and the single index and the reflectance follow from the mean electronic permittivity. The principal indices are listed lowest first, and the birefringence is their spread.", "Tensors have x along a and y in the plane of a and b, and a Born tensor is that of the atom at its site's listed position, with a row for each direction of the field. An element's sites are numbered in the structure's order.", "The structure's stability wasn't tested in HSE06.", "The remaining notes are on the crystal's structure and ground state.", "r²SCAN binds monovalent Cu in oxides too weakly against divalent Cu and the metal, by about 0.1 eV for each Cu atom in our test against measurement. So it makes Cu₂O unstable against CuO and Cu, though the real one is stable.", "r²SCAN+U can choose the wrong magnetic order, or give one to a crystal that really has none."], "caution": "Some of these results are doubtful; see the notes after them.", "values": {"electronic_permittivity": 4.73, "refractive_index": 2.17, "principal_refractive_indices": [2.074, 2.223, 2.223], "birefringence": 0.15, "reflectance_below_the_gap": 0.137, "electronic_polarisability_Å3_per_formula_unit": 15.1, "electronic_permittivity_tensor": [[4.94, 0, 0], [0, 4.94, 0], [0, 0, 4.3]], "born_charges_e": [{"site": "Ba", "mean": 2.8, "tensor": [[2.83, 0, 0], [0, 2.83, 0], [0, 0, 2.72]]}, {"site": "Lu", "mean": 3.86, "tensor": [[3.75, 0, 0], [0, 3.75, 0], [0, 0, 4.08]]}, {"site": "Cu", "mean": 1.98, "tensor": [[2.4, 0, 0], [0, 2.4, 0], [0, 0, 1.15]]}, {"site": "Fe", "mean": 3.25, "tensor": [[3.6, 0, 0], [0, 3.6, 0], [0, 0, 2.56]]}, {"site": "O1", "mean": -2.31, "tensor": [[-2.01, 0, 0], [0, -2.01, 0], [0, 0, -2.89]]}, {"site": "O2", "mean": -2.31, "tensor": [[-2.16, 0, 0], [0, -2.8, 0], [0, 0, -1.98]]}, {"site": "O3", "mean": -2.48, "tensor": [[-2.32, 0, 0], [0, -3.28, 0], [0, 0, -1.83]]}]}, "structure": {"cell": {"a": 3.834, "c": 7.784}, "sites": [["Ba", "1a", 0, 0, 0], ["Lu", "1a", 0, 0, 0.4647], ["Cu", "1b", 0.5, 0.5, 0.26], ["Fe", "1b", 0.5, 0.5, 0.7043], ["O", "1b", 0.5, 0.5, 0.9424], ["O", "2c", 0.5, 0, 0.2809], ["O", "2c", 0.5, 0, 0.6346]], "relaxed_in": "r²SCAN+U (U = 2.5 eV on Fe)", "starting_structure": "a calculated one from the Materials Project"}, "ground_state": {"method": "r²SCAN+U", "program": "dft", "energy_above_hull_meV_per_atom": 2, "magnetic_order": "antiferromagnetic"}, "notes_on_the_results": {"notes": ["Where the gap without exact exchange is narrow or closed, as it is here, HSE06's electronic permittivity can be far off.", "The remaining notes are on the crystal's structure and ground state.", "The crystal has moments on Cu, which has no U, and in our tests on such compounds the gap in r²SCAN+U was typically a third of HSE06's."]}, "run_times": {"this_property": ["HSE06 single point (18 atoms, 32 k-points, spin-polarised): 45 s on 16 vCPUs (AMD EPYC).", "HSE06 DFPT permittivity and Born charges with their ground state (18 atoms, 32 k-points, further k-points of its own for the field's response, spin-polarised): 3.0 min on 32 vCPUs (AMD EPYC).", "Together these used 1.8 vCPU-hours."]}}